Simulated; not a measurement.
{"formula": "TaSiAs", "space_group": "P4/nmm", "property": "electron–phonon coupling and superconductivity", "method": {"name": "Harmonic phonons and their coupling to the electrons by linear response in PBEsol, with spin–orbit coupling, and then the isotropic Eliashberg equations, with an assumed μ* of 0.13, the conventional value (arXiv:cond-mat/9604124), which we take at the phonons' root mean square energy", "program": "dft", "known_error": "In our tests on 11 heavy superconductors it gave 0.4 to 3.4 times the measured transition temperatures, and typically 0.8 times."}, "notes": ["The mesh of phonons stands for a supercell 13 Å wide. The electrons' smearing of 0.4 eV, with which the phonons were calculated, can hide a weak charge-density wave. For the sums over the Fermi surface, the phonons and their coupling were interpolated onto a much denser mesh.", "A transition temperature of zero means that none was found down to 0.1 K.", "It's in PBEsol since the DFT code's linear response in r²SCAN doesn't take spin–orbit coupling."], "caution": "Some of these results are doubtful; see the notes after them.", "structure": {"origin_choice": 2, "cell": {"a": 3.502, "c": 7.869}, "sites": [["Ta", "2c", 0.25, 0.25, 0.2546], ["Si", "2a", 0.75, 0.25, 0], ["As", "2c", 0.25, 0.25, 0.6126]], "relaxed_in": "r²SCAN", "starting_structure": "a measured one from the Crystallography Open Database"}, "values": {"electron_phonon_coupling_lambda": 0.23, "lambda_by_the_element_that_moves": {"Ta": 0.1, "Si": 0.05, "As": 0.08}, "three_lowest_branches_share_of_lambda_percent": 26, "most_strongly_coupled_share_of_the_zone_that_gives_half_of_lambda_percent": 18, "superconducting_temperature_K": 0.0, "superconducting_temperature_at_other_mu_star_K": {"0.10": 0, "0.16": 0}, "superconducting_temperature_anisotropic_K": 0.0, "sommerfeld_coefficient_with_phonon_enhancement_mJ_per_K2_per_mol_of_formula_units": 2.1, "states_of_both_spins_at_fermi_level_per_eV_per_atom": 0.24, "plasma_energy_eV": 2.2, "root_mean_square_fermi_speed_1e6_m_per_s": 0.34, "coupling_weighted_logarithmic_mean_phonon_energy_meV": 20, "coupling_weighted_root_mean_square_phonon_energy_meV": 26, "lambda_times_mean_square_phonon_energy_meV2": 150, "phonon_energy_below_which_half_of_lambda_lies_meV": 23, "highest_phonon_energy_meV": 60}, "ground_state": {"method": "r²SCAN", "program": "dft", "energy_above_hull_meV_per_atom": 0, "magnetic_order": "none"}, "notes_on_the_results": {"notes": ["The values aren't for the structure given, but for the one to which it relaxes again in PBEsol without spin–orbit coupling, where its volume is 1.7% smaller.", "With an eighth of the points on the mesh for the Fermi surface, λ comes out 11% lower. That is usually mostly the coarser mesh's own error, and no error bar. The full mesh's density of states is within 3% of the converged one. There were 2 runs, in which the phonons' mesh, the k-points and the Fermi surface's mesh stood for supercells of the following widths. At 13, 38 and 101 Å, the Fermi surface wasn't well resolved, and λ was 0.21. The run at 13, 38 and 151 Å gave this result. The phonons' own mesh wasn't refined. At q = (0, 0, 0.5), q = (0.5, 0, 0.5) and q = (0.5, 0.5, 0.5) in the reciprocal axes of the cell that is given, where a distortion would double the primitive cell, the phonons are merely interpolated, so an instability there could be missed."]}, "run_times": {"this_property": ["PBEsol single point, 2 runs (6 atoms): 6 s (100 k-points) and 10 s (968 k-points) on 4 vCPUs (AMD EPYC).", "PBEsol relaxation (6 atoms, 384 k-points, 6 steps): 12 s on 4 vCPUs (AMD EPYC).", "PBEsol+SOC DFPT electron–phonon coupling with its ground state, Boltzmann resistivity and Eliashberg equations, 2 runs (6 atoms, 432 k-points, 16-point q-mesh): 26 min (8,192-point fine k- and q-mesh) and 30 min (27,648-point fine k- and q-mesh) on 60 vCPUs (Intel Xeon).", "Together these used 56 vCPU-hours."]}}